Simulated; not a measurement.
{"formula": "Nb(S2)(P2S6)", "space_group": "Cmce", "property": "Bader charges", "method": {"name": "r²SCAN+rVV10, with Bader's analysis of the density", "program": "our DFT code", "known_error": "In our tests on over 100 crystals, our DFT code's and VASP's mean charges of an element differed by 0.01 e in the median, and by about 0.3 e at most, in perchlorates, where our DFT code's match a calculation with all the electrons."}, "notes": ["Sites are numbered by element in the order of the structure's list, and are given only where an element's atoms differ by 0.05 e or more.", "A Bader charge is not an oxidation state: in a salt it's usually smaller, and in an alloy it also counts how the atoms share the space.", "Our own script averages the atoms' charges, and gives any maximum of the density on a bond between two like atoms of a non-metal or metalloid to those atoms.", "The remaining notes are on the crystal's structure and ground state.", "A real form can lie above another if it is made at high pressure or temperature. DFT can also misrank two forms, as r²SCAN puts rutile above anatase, and hcp Co above bcc.", "The gap in r²SCAN+rVV10 is typically 20 to 30% too narrow, by our tests."], "values": {"mean_charges_e": {"Nb": 1.73, "P": 1.66, "S": -0.63}, "charges_of_unlike_sites_e": {"S1": -0.38, "S2": -0.36, "S3": -0.78, "S4": -0.82, "S5": -0.55}, "mean_basin_volumes_Å3": {"Nb": 12.1, "P": 10.2, "S": 28.0}}, "structure": {"cell": {"a": 20.206, "b": 11.619, "c": 9.576}, "sites": [["Nb", "8d", 0.0705, 0, 0], ["P", "16g", 0.1889, 0.1862, 0.0162], ["S", "8f", 0, 0.014, 0.7845], ["S", "8f", 0, 0.143, 0.1253], ["S", "16g", 0.113, 0.1896, 0.8822], ["S", "16g", 0.1668, 0.0754, 0.1673], ["S", "16g", 0.2178, 0.1476, 0.5778]], "relaxed_in": "r²SCAN+rVV10", "starting_structure": "a measured one from the Crystallography Open Database"}, "ground_state": {"method": "r²SCAN+rVV10", "program": "our DFT code", "energy_above_hull_meV_per_atom": 10, "magnetic_order": "none"}, "notes_on_the_results": {"notes": ["The basins leave out 9% of the cell, where the density is under 0.001 electrons per bohr³.", "The remaining notes are on the crystal's structure and ground state.", "The crystal lies 10 meV per atom above another structure of this formula, a measured one (COD 1536801) in space group P-4n2."]}, "run_times": {"this_property": ["Our DFT code, r²SCAN+rVV10 single point with Bader charges (44 atoms, 32 k-points): 36 s on 16 vCPUs (AMD EPYC)."]}}